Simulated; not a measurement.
{"formula": "Rb2Sr2US6", "space_group": "C2/m", "property": "relaxed structure and formation energy", "method": {"name": "r²SCAN+rVV10", "program": "dft", "known_error": "On compounds of Pa to Cm in our tests, with or without rVV10, it missed over 50 measured formation enthalpies by 0.07 to 0.08 eV per atom and 147 volumes by 2.2% on average. Its competing phases and elements may have used any of our builds. Put on one zero, their energies agreed within 0.13 meV per atom in nine of ten, but about one magnetic run in fifty ended in another state."}, "notes": ["A learned potential took the relaxation's first steps, and DFT finished it. No distortion of lower symmetry was looked for, except any that an order of spins or orbitals brings, so the crystal may be unstable against one.", "The values with spin–orbit coupling rest on a further run, with no atom moved. All the others leave it out. With Pa to Cm we haven't tested the coupling's effect on the formation energy against measurement, and it can differ much between functionals and between programs.", "The hull is built from a list of measured and predicted phases of these elements, in the same method. Most of those were relaxed by a learned potential and then loosely by DFT, which in a few left the potential's cell as it was.", "In our tests the cohesive energies of Th to Cm missed by up to 1 eV per atom.", "A label such as S1 counts that element's sites, in the structure's order.", "The formation energy is relative to bcc Rb, fcc Sr (ferromagnetic in r²SCAN+rVV10, unlike the real metal; the moments lower that metal by about 8 meV per Sr atom), α-U and orthorhombic S₈.", "Our list of phases has no other structure of this formula, so none was compared.", "Uranium has no stable isotope, so this crystal is radioactive.", "The gap in r²SCAN+rVV10 is typically 20 to 30% too narrow, by our tests.", "With spin–orbit coupling a gap in r²SCAN+rVV10 is usually too narrow, so it needn't be nearer the real one than the gap without."], "structure": {"cell": {"a": 7.329, "b": 12.372, "c": 8.024, "beta": 108.38}, "sites": [["Rb", "4g", 0, 0.1773, 0], ["Sr", "4h", 0, 0.3358, 0.5], ["U", "2c", 0, 0, 0.5], ["S", "4i", 0.2194, 0, 0.3061], ["S", "8j", 0.2127, 0.1474, 0.6931]], "relaxed_in": "r²SCAN+rVV10", "before_relaxation": {"source": "a calculated one from the Alexandria database", "space_group": "C2/m", "cell": {"a": 7.411, "b": 12.485, "c": 8.162, "beta": 107.99}, "sites": [["Rb", "4g", 0, 0.174, 0], ["Sr", "4h", 0, 0.3356, 0.5], ["U", "2c", 0, 0, 0.5], ["S", "4i", 0.2207, 0, 0.31], ["S", "8j", 0.2096, 0.1472, 0.6895]]}}, "values": {"formation_energy_eV_per_atom": -1.828, "energy_above_hull_meV_per_atom": 51, "cohesive_energy_eV_per_atom": 4.56, "band_gap_eV": 1.26, "gap_is_direct": true, "least_direct_gap_eV": 1.26, "density_g_per_cm3": 3.73, "volume_Å3_per_atom": 31.39, "magnetic_order": "none", "formation_energy_with_spin_orbit_eV_per_atom": -1.845, "band_gap_with_spin_orbit_eV": 1.1, "least_direct_gap_with_spin_orbit_eV": 1.12, "dimensions_of_bonding": 3, "is_polar": false, "nearest_neighbours_Å": {"U–S": 2.57, "Sr–S": 2.96, "Rb–S": 3.31}, "neighbours": {"Rb": "6 S (2 at 3.31, 2 at 3.32 and 2 at 3.45 Å)", "Sr": "6 S (4 at 2.96 and 2 at 2.99 Å) [SrS₆ octahedron, angles 75 to 100°]", "U": "6 S (2 at 2.57 and 4 at 2.58 Å) [US₆ octahedron]", "S1": "1 U at 2.57 Å, 2 Sr at 2.96 Å and 2 Rb at 3.31 Å", "S2": "1 U at 2.58 Å, 2 Sr at 2.96 and 2.99 Å and 2 Rb at 3.32 and 3.45 Å"}, "lowest_mixture_of_other_formulas": [{"formula": "Rb3Sr2US6", "space_group": "C2/m", "share_of_atoms": 0.409, "formation_energy_eV_per_atom": -1.933, "structure_is_from": "Alexandria"}, {"formula": "RbUS3", "space_group": "Pm-3m", "share_of_atoms": 0.284, "formation_energy_eV_per_atom": -1.635, "structure_is_from": "Alexandria"}, {"formula": "SrS", "space_group": "Fm-3m", "share_of_atoms": 0.227, "formation_energy_eV_per_atom": -2.489, "structure_is_from": "the Materials Project"}, {"formula": "Rb2S5", "space_group": "P2_12_12_1", "share_of_atoms": 0.08, "formation_energy_eV_per_atom": -0.74, "structure_is_from": "the Materials Project"}], "energy_above_that_mixture_meV_per_atom": 51}, "notes_on_the_results": {"notes": ["Through its 6 S, Sr shares edges with 3 Sr and 3 U. Through its 6 S, U shares edges with 6 Sr. That count leaves out Rb.", "No moments survive from a start with parallel spins.", "The band gap is direct, at the zone-boundary point k = (0, 1, 0). The conduction bands are as low at the zone-boundary point k = (0.5, 0.5, −0.5), to within 0.01 eV. Here k is in the reciprocal axes of the conventional cell."]}, "run_times": {"relaxation_and_ground_state": ["The learned potential PET-OMat, first guess at the structure, which DFT may not use (11 atoms): 7 s on 4 vCPUs (Intel Xeon).", "r²SCAN+rVV10 single point, 2 runs (11 atoms): 6 s (3×3×3 k-mesh) and 15 s (30 k-points, spin-polarised) on 4 vCPUs (AMD EPYC).", "r²SCAN+rVV10 single point (11 atoms, 108 k-points): 5 s on 16 vCPUs (AMD EPYC).", "r²SCAN+rVV10 relaxation (11 atoms, 30 k-points, 6 steps): 60 s on 16 vCPUs (Intel Xeon).", "r²SCAN+rVV10 single point with band energies, 3 runs (11 atoms, 30 k-points): from 6 s (bands at 34 k-points) to 11 s (bands at 78 k-points) on 16 vCPUs (AMD EPYC), summing to 25 s.", "r²SCAN+rVV10+SOC single point with band energies, 2 runs (11 atoms, 3×3×3 k-mesh): 9 s (bands at 10 k-points) and 13 s (with a search for the band edges over many further k-points) on 16 vCPUs (AMD EPYC).", "Together these used 32 vCPU-minutes."]}}